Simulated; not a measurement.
{"formula": "GdRh", "space_group": "Pm-3m", "property": "sound speeds, the Debye temperature, and rough estimates of the thermal conductivity", "method": {"name": "Christoffel's equation for sound, starting from the crystal as relaxed in vdW-DF-cx", "program": "VASP 6.6.1", "run_in": "vdW-DF-cx", "by_quantity": ["Debye temperature, longitudinal speed of sound, transverse speed of sound: vdW-DF-cx, from the elastic constants"], "in_general": "The elastic constants, from strained cells in the ground state's own method, give the speeds and the Debye temperature. Cahill's model gives the conductivity of a glass, and Slack's formula a rough one for the crystal, with no scattering calculated and the anharmonicity guessed from Poisson's ratio. In our test on 51 measured crystals, with r²SCAN's elastic constants, Slack's was typically off by a factor of 2.6, either way. The ground state's own program gives the stresses. Our own scripts fit the elastic constants to them, and apply the published formulas."}, "values": {"longitudinal_sound_speed_of_a_polycrystal_in_km/s": 3.75, "shear_sound_speed_of_a_polycrystal_in_km/s": 1.6, "Debye_mean_of_the_sound_speeds_in_km/s": 1.81, "highest_sound_speed_in_any_direction_in_km/s": 3.83, "lowest_sound_speed_in_any_direction_in_km/s": 1.42, "acoustic_impedance_of_a_polycrystal_in_MRayl": 40.8, "Debye_temperature_from_the_elastic_constants_in_K": 199, "least_lattice_thermal_conductivity_at_300_K_by_Cahill's_model_in_W/(m_K)": 0.5, "lattice_thermal_conductivity_at_300_K_by_Slack's_formula_in_W/(m_K)": null}, "structure": {"cell": {"a": 3.412}, "sites": [["Gd", "1a", 0, 0, 0], ["Rh", "1b", 0.5, 0.5, 0.5]], "relaxed_in": "vdW-DF-cx", "starting_structure": "a measured one from the Crystallography Open Database"}, "notes_on_the_results": {"notes": ["Sound, from the elastic constants by VASP's vdW-DF-cx: in a polycrystal 3.75 km/s lengthwise and 1.60 in shear, from a bulk modulus of 116 GPa, a shear modulus of 28.0 GPa and a density of 10.88 g/cm³. Its acoustic impedance is 40.8 MRayl.", "The three waves' speeds in km/s are 3.65, 1.74 and 1.74 along a. Over all directions they range from 1.42 to 3.83.", "Debye temperature: 199 K, from a mean speed of 1.81 km/s, which is over the single crystal's directions and weights the slowest waves most.", "Cahill's model gives 0.50 W/(m K) at 300 K for the conductivity that its lattice would have as a glass, which is roughly the least that it could have.", "In vdW-DF-cx it is a metal, whose electrons carry and scatter heat, so Slack's estimate is left out."]}, "run_times": {"this_calculation": ["The learned potential PET-OMat, finite-difference Hessian to precondition DFT's relaxation, 3 runs (2 atoms): 1 s each on 4 vCPUs (AMD EPYC), summing to 3 s.", "VASP, vdW-DF-cx relaxation in a fixed cell for the elastic constants, 3 runs (2 atoms, 24×24×24 k-mesh, spin-polarised, 1 step): 1.8 to 23 min each on 16 vCPUs, summing to 43 min.", "Together these used 11 vCPU-hours."]}}